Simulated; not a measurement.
{"formula": "CsSnI3", "space_group": "P4/mbm", "property": "lattice thermal conductivity", "of": {"temperature_K": 300}, "method": {"name": "harmonic phonons by finite displacements in r²SCAN+rVV10", "program": "Our DFT code for the forces and phonopy 4.13 for the interpolation, with our own scripts for the force constants and sums", "known_error": "In our tests of r²SCAN, 11 of 136 crystals with a measured structure had an imaginary mode, and in 7 crystals whose lowest mode was at 20i to 73i cm⁻¹, VASP's lay within 9 cm⁻¹ of it."}, "notes": ["The values leave out spin–orbit coupling.", "The remaining notes are on the crystal's structure and ground state.", "A real form can lie above another if it is made at high pressure or temperature. DFT can also misrank two forms, as r²SCAN puts rutile above anatase, and hcp Co above bcc.", "The ground state's two gaps alone don't show whether spin–orbit coupling has inverted the bands.", "With spin–orbit coupling a gap in r²SCAN+rVV10 is usually too narrow, unless the bands are inverted, so it needn't be nearer the real one than the gap without."], "caution": "Some of these results are doubtful; see the notes after them.", "values": {"conductivity_W_per_m_K": null}, "structure": {"cell": {"a": 8.567, "c": 6.254}, "sites": [["Cs", "2c", 0, 0.5, 0.5], ["Sn", "2a", 0, 0, 0], ["I", "2b", 0, 0, 0.5], ["I", "4g", 0.1946, 0.6946, 0]], "relaxed_in": "r²SCAN+rVV10", "starting_structure": "a measured one from the Crystallography Open Database"}, "ground_state": {"method": "r²SCAN+rVV10", "program": "our DFT code", "energy_above_hull_meV_per_atom": 20, "magnetic_order": "none"}, "notes_on_the_results": {"notes": ["No conductivity was calculated, since the Boltzmann equation needs every phonon to be real.", "There are imaginary modes at 1 of the 6 wavevectors that were calculated. The lowest calculated mode is 14i cm⁻¹ at Z. It has 57% of its kinetic energy on I and 43% on Cs. Cs moves furthest. So the crystal would probably distort at 0 K, unless zero-point motion prevents it. Heat can make such a structure stable, which harmonic phonons can't show.", "The remaining notes are on the crystal's structure and ground state.", "The crystal lies 20 meV per atom above another structure of this formula, a measured one (COD 4117956) in space group Pnma.", "In r²SCAN+rVV10, a gap as narrow as this crystal's is often half the real one, or less."]}, "run_times": {"this_property": ["Our DFT code, r²SCAN+rVV10 single point (10 atoms, 128 k-points): 51 s on 4 vCPUs (Intel Xeon).", "Our DFT code, r²SCAN+rVV10 single point, 27 runs: from 28 s (10 atoms, 128 k-points) to 1.7 min (20 atoms, 64 k-points) on 16 vCPUs, summing to 27 min.", "Our DFT code, r²SCAN DFPT permittivity and Born charges with their ground state (10 atoms, 90 k-points, 250-point k-mesh for the density and further k-points of its own for the field's response): 7.5 min on 4 vCPUs (Intel Xeon 6975P-C).", "phonopy, phonon spectrum and thermal properties from given force constants (10 atoms): 2 s on 4 vCPUs (AMD EPYC).", "phonopy, phonon density of states from given force constants (10 atoms): 2 s on 4 vCPUs (AMD EPYC).", "Together these used 7.7 vCPU-hours."]}}